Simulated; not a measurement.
{"film": "amorphous In–Ga–Zn oxide (In:Ga:Zn = 1:1:2)", "defect": "two H in an oxygen vacancy", "series": "Pairs of H in oxygen vacancies in amorphous In–Ga–Zn oxide (In:Ga:Zn = 1:1:2), from site to site", "method": "Plane-wave PAW DFT in our DFT code, at the one k-point (¼, ¼, ¼) and at the film's own fixed lattice. r²SCAN found the structures, with the middle of a smooth cutoff at 330 eV in the searches and then at 540 eV. HSE06, DD-PBE0 and HISS are single points at those structures, at 510 eV. DD-PBE0 has 1/ε∞ = 0.28 of exact exchange, by the film's calculated ε∞, and HISS is a double range-separated hybrid. An even number of electrons was relaxed without spin, and then tested for a lower magnetic state in r²SCAN, but in the hybrids only at saddles with a narrow gap. \"HSE06, relaxed\" is no single point, but has each structure converged again in HSE06. At each charge DFT relaxed starting structures about the site, and for a full shell that stayed there a learned potential proposed more. The lowest form at the site was taken, which needn't be the lowest in the cell. Where hops were searched, it then settled, step by step, into any lower minimum that it reaches with its electrons kept, either over less than 0.2 eV or, if that minimum is no hop away, by a way no higher than its lowest hop. Values are for the settled form unless they say otherwise. At charge 0 only forms with both H on metals were searched, and others may lie lower. At +2, which was searched less widely, the pair is H₂, or one H on metal with a hydroxyl near it. A formation energy has the Fermi level at the conduction edge, counts O from ½O₂ and H from ½H₂ at rest, and has Kumagai and Oba's correction for a charge's images. A level (q/q′) is the Fermi level at which those charges tie. Levels are counted from the same method's conduction edge in the perfect cell, with its atoms at rest, so a negative one is in the gap and a positive one in the band. That edge is at Γ, from a 2×2×2 mesh. Electrons that spread over more than a quarter of the atoms are the band's, and give no value. Atoms' shares and charges, lengths and harmonic wavenumbers are r²SCAN's. A free energy adds the ideal gas and three modes for each atom that comes or goes, and no other change in the film's vibrations or edges. To see whether the glass itself had relaxed, each full shell's form was undone, with any missing O put back in the best of up to 25 holes. A form one hop away wasn't, and may include such a gain. It's the end of one of the lowest few hops, and others may end lower. In, Ga and Zn count as bonded to O within 2.65, 2.35 and 2.5 Å, and to H within 2.45, 2.2 and 2.25. A bond to O is broken or made if it passes that by 0.15 Å on both sides. Coordinates are in Å from the O, the vacant site, the H or the middle of two H.", "film's_making": "The film is modelled by 8 cubic, periodic and stoichiometric cells of 162 atoms, with no surface and no hydrogen of their own. A learned potential cooled each from a melt, at 30 K/ps from 1,900 to 700 K, at no pressure. Most compositions were cooled more slowly, but those like this one then tend to crystallise. r²SCAN relaxed the cells to zero pressure, though a cube keeps a shear stress of about 1 GPa, and aged them: it put a vacancy (neutral, and +2) or a proton at each O, or a hydride beside each metal atom, relaxed, undid that and relaxed again, and kept any form that was over 0.04 eV lower with no O–O or metal–metal bond. A wider search can still find lower ones. A sputtered or ALD film isn't made so, and its structure may differ.", "known_errors": "At 34 sites r²SCAN's search was repeated with twice the effort and another seed. Of their 60 forms, 49 kept their energy within 0.05 eV. Seven came out lower, by up to 0.4 eV (about 30% of r²SCAN's gap), and four higher, by up to 0.75. Forms in five compositions were relaxed again in cells eight times as large, in r²SCAN at the lower cutoff and with no new search. Some bare vacancies then gave their electrons to the band, and fell by 0.4 to 1.5 eV (30% of r²SCAN's gap or more), so the small cell can hold forms that a film wouldn't. They were all three neutral ones whose filled level lay within 0.3 eV of the conduction edge, three of 13 from there to 0.7, and seven of nine at +1 within 0.6, but none of 13 deeper forms. With electrons kept at the defect, 39 levels moved by 0.05 eV (root mean square; 4% of that gap), and 81 formation energies by 0.06, but 20 others, in which more than five atoms move over 0.5 Å, by 0.18 (15%). At the same structures, 16 r²SCAN levels differed in VASP by 0.04 eV, and 40 formation energies by 0.07 (root mean squares; 3 and 5% of the gap). From each method's conduction edge, 29 levels lay on average 0.57 eV higher in r²SCAN than in the RPA with G₀W₀'s edge, and 0.40 higher in HSE06 (19 and 14% of G₀W₀'s gap). DD-PBE0's and HISS's differed from the RPA's by 2 and 5% of it (root mean squares), though their gaps are 17% wider.", "lab_check": "We found no measured thermodynamic level or formation energy of this defect in an amorphous film, so those and their trends with composition are unchecked. HSE06's gap of amorphous InGaZnO₄ is 21% under measured ones, and DD-PBE0's and HISS's are 8 to 9% over.", "cell": {"atoms": "In18 Ga18 Zn36 O90", "side_Å": 12.83, "film's_density_g/cm³": 5.67}, "site": "cell 5, site 81 (InGaZn2), an O that was chosen at random, apart from its cell's others", "that_O_in_the_perfect_film": {"its_metals_(and_how_many_O_each_has)": "Zn at 1.94 Å (4 O), Zn at 2.00 Å (4 O), In at 2.12 Å (5 O), Ga at 2.14 Å (5 O)", "Bader_charge_e": -1.28, "electron's_potential_energy_over_the_mean_at_O_eV": -0.39}, "cell's_gap_eV": {"r²SCAN": 1.43, "HSE06": 2.56, "DD-PBE0": 3.55, "HISS": 3.47, "HSE06, relaxed": 2.6}, "calculated_static_permittivity_in_the_correction": 11.5, "charges": [{"charge": "+2", "starting_structures": "31, of which 2 went to another place or bonding", "hydrogen_is": "one H on metal and a hydroxyl", "hydrogen": [{"nearest_O_Å": 2.741, "its_metals": "Zn at 1.68 Å (3 O), Zn at 1.74 Å (4 O), In at 2.29 Å (4 O)", "other_H_Å": 3.478, "Bader_charge_e": -0.45}, {"nearest_O_Å": 0.966, "next_O_Å": 2.97, "between_those_O_Å": 3.49, "nearest_O's_metals": "Zn at 2.04 Å (4 O), Zn at 2.07 Å (4 O), In at 2.36 Å (5 O)", "other_H_Å": 3.478, "Bader_charge_e": 0.57}], "from_the_chosen_site_Å": 1.9, "film's_change": {"furthest_move": "O by 0.39 Å"}, "H's_wavenumbers_cm⁻¹": [3750, 1395, 1025, 742, 667, 620], "formation_energy_eV": {"r²SCAN": 2.74, "HSE06": 3.03, "DD-PBE0": 3.88, "HISS": 3.89, "HSE06, relaxed": 3.06}, "of_which_the_images'_correction_in_r²SCAN_eV": 0.52, "to_add_for_a_free_energy_eV": {"for its O, against 0.2 bar of O₂": {"100 °C": -0.39}, "for its H, against 0.05 bar of H₂": {"100 °C": 0.74}, "note": "Those two gases can't be in equilibrium together. In H₂, water sets a far lower potential for O, which wasn't calculated."}}, {"charge": "+1", "starting_structures": "2, of which 1 trapped their charge elsewhere in the film and 1 gave electrons to the conduction band", "no_form": "r²SCAN found none here, and the hybrids weren't tried."}, {"charge": "0", "starting_structures": "38", "hydrogen_is": "two H on metals", "hydrogen": [{"nearest_O_Å": 2.496, "its_metals": "In at 1.80 Å (4 O), Zn at 1.97 Å (4 O)", "other_H_Å": 2.328, "Bader_charge_e": -0.43}, {"nearest_O_Å": 2.871, "its_metals": "Zn at 1.61 Å (3 O), Zn at 1.68 Å (3 O), In at 2.44 Å (4 O)", "other_H_Å": 2.328, "Bader_charge_e": -0.45}], "from_the_chosen_site_Å": 0.65, "film's_change": {"furthest_move": "Zn by 0.99 Å", "move_over_0.5_Å": "3 Zn and 2 O", "bonds_broken": "3 Zn–O", "bonds_made": "3 Zn–O"}, "atoms_within_3.5_Å_xyz": "H 1.03 -0.13 0.53; H -1.03 0.13 -0.53; In 1.26 0.85 -0.97; Zn -1.31 -1.52 -0.38; Zn -2.35 0.99 -0.85; O 0.56 2.64 0.21; O -1.11 -1.96 1.51; Ga -0.08 2.02 1.86; O 0.03 -2.33 -1.56; O 0.21 0.45 2.82; Zn 1.79 -2.18 -0.67; Zn 1.66 -0.89 2.24; O 0.51 1.08 -2.88; O 2.74 -0.71 -1.38; O 1.72 -2.67 1.28; Zn -1.61 -0.83 2.95; O -1.74 2.65 1.44", "H's_wavenumbers_cm⁻¹": [1669, 1549, 1189, 749, 619, 456], "formation_energy_eV": {"r²SCAN": 3.65, "HSE06": 3.49, "DD-PBE0": 3.48, "HISS": 3.55, "HSE06, relaxed": 3.48}, "to_add_for_a_free_energy_eV": {"for its O, against 0.2 bar of O₂": {"100 °C": -0.39}, "for its H, against 0.05 bar of H₂": {"100 °C": 0.61}, "note": "Those two gases can't be in equilibrium together. In H₂, water sets a far lower potential for O, which wasn't calculated."}}], "level_(+2/0)_from_the_conduction_edge_eV": {"r²SCAN": 0.45, "HSE06": 0.23, "DD-PBE0": -0.2, "HISS": -0.17, "HSE06, relaxed": 0.21}, "stable_charge_at_the_conduction_edge,_before_any_hop": {"r²SCAN": "+2", "HSE06": "+2", "DD-PBE0": "0", "HISS": "0", "HSE06, relaxed": "+2"}, "those_methods_agree_on_it": false, "formation_energy_of_this_site's_vacancy_with_no_H,_before_any_settling_elsewhere,_by_charge_eV": {"+2": {"r²SCAN": 4.24, "HSE06": 4.57, "DD-PBE0": 5.46, "HISS": 5.6, "HSE06, relaxed": 4.59}, "0": {"r²SCAN": 3.58, "HSE06": 3.4, "DD-PBE0": 3.46, "HISS": 3.77, "HSE06, relaxed": 3.39}}, "energy_of_filling_it_from_H₂,_for_each_H,_with_electrons_at_the_conduction_edge_eV": {"from charge 0 to 0": {"r²SCAN": 0.03, "HSE06": 0.04, "DD-PBE0": 0.01, "HISS": -0.11, "HSE06, relaxed": 0.04}, "from charge +2 to 0": {"r²SCAN": -0.3, "HSE06": -0.54, "DD-PBE0": -0.99, "HISS": -1.03, "HSE06, relaxed": -0.56}}, "note_on_the_runs": "A run of rough relaxations has up to four, with the time of all and the steps of the longest.", "run_times": ["rough r²SCAN relaxations of a search, in our DFT code, 29 runs (162 to 163 atoms): 54 to 799 s each on 8 vCPUs (AMD EPYC, Intel Xeon).", "relaxations with a learned potential, and not DFT, 2 runs (163 atoms): 6 to 7 s each on one shared H100.", "r²SCAN relaxation and single point, in our DFT code, 3 runs (162 to 163 atoms): 205 to 216 s each on 8 vCPUs (AMD EPYC).", "single points in HSE06, DD-PBE0, HISS, with the search for lower states, in our DFT code, 3 runs (162 to 163 atoms): 36 to 47 s each on one H200.", "HSE06 relaxation and single point, in our DFT code, 3 runs (162 to 163 atoms): 22 to 24 s each on one H200.", "r²SCAN force constants by finite differences, in our DFT code, 3 runs (162 to 163 atoms): 296 to 720 s each on 8 vCPUs (AMD EPYC, Intel Xeon).", "the molecule O₂ in each method, in our DFT code (2 atoms): 54 s on one H200.", "the molecule H₂ in each method, in our DFT code (2 atoms): 43 s on one H200.", "single points in r²SCAN, HSE06, DD-PBE0, HISS, with the search for lower states, in our DFT code (162 atoms): 134 s on one H200.", "single points in HSE06, with the search for lower states, in our DFT code (162 atoms): 33 s on one H200."]}